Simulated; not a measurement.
{"formula": "Sr2ZnBiSb", "space_group": "Cmc2_1", "property": "spin–orbit splittings at the band edges", "method": {"name": "r²SCAN with spin–orbit coupling", "program": "dft", "known_error": "In our tests on 11 semiconductors with no atom heavier than tellurium, r²SCAN's split-off energies were typically 5% under the measured ones (in Carrier and Wei, arXiv:cond-mat/0403409), while its gaps are usually too narrow, and its spin splittings have had only one test against measurement (Sakano et al., arXiv:1205.3005)."}, "notes": ["The bands, and so the gap, were made self-consistent with spin–orbit coupling, with no atom moved.", "Coordinates of k are in the reciprocal axes of the conventional cell.", "The remaining notes are on the crystal's structure and ground state.", "The ground state's two gaps alone don't show whether spin–orbit coupling has inverted the bands.", "Without spin–orbit coupling, the gap in r²SCAN+rVV10 of a compound of Pb, Bi or Po can be far wider than the real one, as it is in PbTe and Bi₂Te₃.", "With spin–orbit coupling a gap in r²SCAN+rVV10 is usually too narrow, unless the bands are inverted, so it needn't be nearer the real one than the gap without."], "caution": "Some of these results are doubtful; see the notes after them.", "values": {"r²SCAN_gap_without_the_coupling_eV": 0.6, "r²SCAN_gap_with_the_coupling_eV": 0.29, "valence_top_at": "near k = (0, 0.08, 0)", "conduction_bottom_at": "near k = (0.01, 0.98, 0)", "valence_spin_splitting_meV": 89, "valence_spin_splitting_coefficient_α_eV_Å": 1.5, "conduction_spin_splitting_meV": 14, "conduction_spin_splitting_coefficient_α_eV_Å": 0.73}, "structure": {"cell": {"a": 4.679, "b": 17.46, "c": 7.987}, "sites": [["Sr", "4a", 0, 0.0253, 0], ["Sr", "4a", 0, 0.2111, 0.3285], ["Zn", "4a", 0, 0.4117, 0.1529], ["Bi", "4a", 0, 0.4302, 0.7851], ["Sb", "4a", 0, 0.1632, 0.7295]], "relaxed_in": "r²SCAN+rVV10", "starting_structure": "a calculated one from the Open Quantum Materials Database"}, "ground_state": {"method": "r²SCAN+rVV10", "program": "dft", "energy_above_hull_meV_per_atom": 24, "magnetic_order": "none"}, "notes_on_the_results": {"notes": ["In so narrow a gap the coupling may have inverted the bands, which this calculation doesn't check.", "Without the coupling, the valence edge at Γ has three levels within 206 meV. With it, the second pair of levels there lies 208 meV lower than the first, and the third 937 meV lower. The closest fit to one threefold level has a split-off energy of 821 meV. That doesn't count as a value, since without the coupling another level lies 821 meV lower, and the coupling here may be strong enough to mingle the two.", "Without the coupling, the conduction edge isn't a threefold level that lies clear of the other bands, so it gets no split-off energy.", "Spins at the valence edge: the band's two branches lie 89 meV apart. The edge lies 0.030 Å⁻¹ from Γ, where time reversal makes them meet, and 17 meV higher than the band there. Near Γ they part by 2αk, with a linear coefficient α of 1.50 eV Å along [0 1 0], 0.66 along [1 0 0], and next to nothing at right angles to both. The two branches carry next to no spin. What they have is about 10% of a full spin, and its share on one axis, 80%, doesn't count.", "Spins at the conduction edge: the band's two branches lie 14 meV apart. The edge lies 0.012 Å⁻¹ from the zone-boundary point k = (0, 1, 0), where time reversal makes them meet, and 4.1 meV lower than the band there. Near that point they part by 2αk, with a linear coefficient α of 0.73 eV Å along [1 0 0], 0.10 along [0 1 0], and next to nothing at right angles to both. The edge's offset is partly in a direction with less splitting, and parts the levels only as 0.009 Å⁻¹ would at the largest α. The spins keep mostly to one axis, along [0 1 0]. Their component along it makes up 98% of their squared length, with each direction of k weighted by its splitting squared. Rashba's pattern makes up 64% of the spins' squared length, with the same weights."]}, "run_times": {"this_property": ["r²SCAN single point, 2 runs (10 atoms): 13 s (36 k-points) and 24 s (144 k-points) on 4 vCPUs (AMD EPYC).", "r²SCAN single point with band energies (10 atoms, 80 k-points, bands at 102 k-points): 23 s on 16 vCPUs (AMD EPYC).", "r²SCAN single point with band energies (10 atoms, 80 k-points, bands at 17 k-points): 26 s on 4 vCPUs (AMD EPYC).", "r²SCAN+SOC single point with band energies (10 atoms, 48 k-points, with a search for the band edges over many further k-points): 65 s on 16 vCPUs (AMD EPYC).", "Together these used 28 vCPU-minutes."]}}